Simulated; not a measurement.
{"formula": "Ti3CAs", "space_group": "Cmcm", "property": "electron–phonon coupling and superconductivity", "method": {"name": "Harmonic phonons and their coupling to the electrons by linear response in r²SCAN, without spin–orbit coupling, and then the isotropic Eliashberg equations, with an assumed μ* of 0.13, the conventional value (arXiv:cond-mat/9604124), which we take at the phonons' root mean square energy", "program": "dft", "known_error": "In our tests on 39 superconductors it gave 0.3 to 5.5 times the measured transition temperature, and typically 1.3 times, on 20 its λ was typically 1.5 times the value inferred from experiment, and a few metals that hardly superconduct, or don't, got transitions of up to 12 K."}, "notes": ["The mesh of phonons stands for a supercell 13 Å wide. The electrons' smearing of 0.4 eV, with which the phonons were calculated, can hide a weak charge-density wave. For the sums over the Fermi surface, the phonons and their coupling were interpolated onto a much denser mesh.", "With an eighth of the points on the mesh for the Fermi surface, λ comes out within 1%. The full mesh's density of states is within 3% of the converged one. The phonons' own mesh wasn't refined. At q = (0, 0, 0.5), q = (0, 1, 0.5) and q = (0.5, 0.5, 0) in the reciprocal axes of the cell that is given, where a distortion would double the primitive cell, the phonons are merely interpolated, so an instability there could be missed.", "A transition temperature of zero means that none was found down to 0.1 K."], "structure": {"cell": {"a": 3.271, "b": 10.303, "c": 8.122}, "sites": [["Ti", "4c", 0, 0.0543, 0.25], ["Ti", "8f", 0, 0.3709, 0.0522], ["C", "4a", 0, 0, 0], ["As", "4c", 0, 0.747, 0.25]], "relaxed_in": "r²SCAN", "starting_structure": "a calculated one from the Alexandria database"}, "values": {"electron_phonon_coupling_lambda": 0.3, "lambda_by_the_element_that_moves": {"Ti": 0.2, "C": 0.04, "As": 0.07}, "three_lowest_branches_share_of_lambda_percent": 14, "most_strongly_coupled_share_of_the_zone_that_gives_half_of_lambda_percent": 41, "superconducting_temperature_K": 0.0, "superconducting_temperature_at_other_mu_star_K": {"0.10": 0.16, "0.16": 0}, "superconducting_temperature_anisotropic_K": 0.0, "sommerfeld_coefficient_with_phonon_enhancement_mJ_per_K2_per_mol_of_formula_units": 7.0, "states_of_both_spins_at_fermi_level_per_eV_per_atom": 0.46, "plasma_energy_eV": 3.1, "root_mean_square_fermi_speed_1e6_m_per_s": 0.33, "coupling_weighted_logarithmic_mean_phonon_energy_meV": 30, "coupling_weighted_root_mean_square_phonon_energy_meV": 37, "lambda_times_mean_square_phonon_energy_meV2": 410, "phonon_energy_below_which_half_of_lambda_lies_meV": 31, "highest_phonon_energy_meV": 82}, "ground_state": {"method": "r²SCAN", "program": "dft", "energy_above_hull_meV_per_atom": 0, "magnetic_order": "none"}, "run_times": {"this_property": ["r²SCAN single point, 2 runs (10 atoms): 4 s (80 k-points) and 13 s (600 k-points) on 4 vCPUs.", "r²SCAN relaxation (10 atoms, 288 k-points, 2 steps): 10 s on 4 vCPUs (AMD EPYC).", "r²SCAN DFPT electron–phonon coupling with its ground state, Boltzmann resistivity and Eliashberg equations (10 atoms, 324 k-points, 12-point q-mesh, 6,144-point fine k- and q-mesh): 54 min on 60 vCPUs (Intel Xeon).", "Together these used 55 vCPU-hours."]}}